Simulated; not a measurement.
{"formula": "SrMnInCl5", "space_group": "C2/c", "property": "effective masses", "method": {"name": "r²SCAN+U+rVV10 without spin–orbit coupling or phonons, as the bare bands' conductivity masses, averaged over each edge's carriers at 300 K", "program": "The DFT code and BoltzTraP2 26.3.1"}, "notes": ["A carrier's mass is the harmonic mean over directions.", "The distance to the next band is the least at one k-point, among the states within 0.1 eV of the edge.", "Spin–orbit coupling on its heavy atoms can change the masses markedly.", "The moments are held in their order, which a real crystal may have lost at 300 K. Another order, even of nearly the same energy, can halve or double a heavy mass.", "These masses can depend strongly on the U, and with the same U two codes differed by a quarter in one of our tests. Real carriers in such a crystal may hop as small polarons, which are left out.", "Coordinates of k are in the reciprocal axes of the conventional cell.", "The remaining notes are on the crystal's structure and ground state.", "In our tests on five chlorides and bromides, the gap in r²SCAN with a U was up to 1.5 eV too narrow.", "r²SCAN+U+rVV10 can choose the wrong magnetic order, or give one to a crystal that really has none."], "caution": "Some of these results are doubtful; see the notes after them.", "values": {"electron_mass_mₑ": 1.9, "electron_masses_by_direction_mₑ": {"at 15° from the normal to the ab plane": 1.0, "at 15° from a": 2.2, "along b": 7.0}, "electron_density_of_states_mass_mₑ": 4.2, "effective_density_of_conduction_states_at_300_K_per_cm3": 2.2e+20, "conduction_bottom_at": "near k = (0.33, 0.22, −0.39)", "distance_to_the_next_conduction_band_of_its_spin_eV": 0.12, "hole_mass_mₑ": 6.0, "hole_masses_by_direction_mₑ": {"along [101]": 3.9, "along b": 5.4, "at 4° from [10−1]": 17}, "hole_density_of_states_mass_mₑ": 5.3, "effective_density_of_valence_states_at_300_K_per_cm3": 3.1e+20, "valence_top_at": "Γ", "distance_to_the_next_valence_band_of_its_spin_eV": 0.11}, "structure": {"cell": {"a": 8.913, "b": 12.286, "c": 9.784, "beta": 111.84}, "sites": [["Sr", "4a", 0, 0, 0], ["Mn", "4e", 0, 0.3208, 0.25], ["In", "4e", 0, 0.6551, 0.25], ["Cl", "4e", 0, 0.8898, 0.25], ["Cl", "8f", 0.1332, 0.2073, 0.1334], ["Cl", "8f", 0.1741, 0.4259, 0.4501]], "relaxed_in": "r²SCAN+U+rVV10 (U = 1.7 eV on Mn)", "starting_structure": "a calculated one from the Alexandria database"}, "ground_state": {"method": "r²SCAN+U+rVV10", "program": "dft", "energy_above_hull_meV_per_atom": 97, "magnetic_order": "antiferromagnetic", "kind_of_order_is_decided_in_this_method": false}, "notes_on_the_results": {"notes": ["The remaining notes are on the crystal's structure and ground state.", "The magnetic order is undecided, since the lowest states are too close to rank with confidence.", "The gap depends on the order: in r²SCAN+U+rVV10 and on the same k-points, another state, with a net moment of 5.0 μB per formula unit, has a gap that is 0.06 eV narrower."], "on_the_method": {"known_error": "We have no test on magnets or on bands as narrow as its holes', whose masses depend strongly on the functional and the U, and whose real carriers often hop as small polarons."}}, "run_times": {"this_property": ["r²SCAN+U+rVV10 single point with band energies, 6 runs (16 atoms, 84 k-points, spin-polarised): from 27 s (bands at 1 k-point) to 3.8 min (bands at 320 k-points) on 16 vCPUs, summing to 13 min.", "BoltzTraP2, band interpolation and Boltzmann transport (16 atoms, 12 bands, 523 irreducible k-points): 5 s on 4 vCPUs (AMD EPYC).", "Together these used 3.6 vCPU-hours."]}}